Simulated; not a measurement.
{"formula": "Sr2Mg4InSn3", "space_group": "P-4m2", "property": "Bader charges", "method": {"name": "r²SCAN, with Bader's analysis of the density", "program": "our DFT code", "known_error": "In our tests on over 100 crystals, our DFT code's and VASP's mean charges of an element differed by 0.01 e in the median, and by about 0.3 e at most, in perchlorates, where our DFT code's match a calculation with all the electrons."}, "notes": ["Sites are numbered by element in the order of the structure's list, and are given only where an element's atoms differ by 0.05 e or more.", "A Bader charge is not an oxidation state: in a salt it's usually smaller, and in an alloy it also counts how the atoms share the space.", "Our own script averages the atoms' charges, and gives any maximum of the density on a bond between two like atoms of a non-metal or metalloid to those atoms.", "Electrons between the atoms, as in an electride, count as an atom's unless the density has a maximum there.", "The values leave out spin–orbit coupling."], "values": {"mean_charges_e": {"Sr": 1.38, "Mg": 1.43, "In": -1.28, "Sn": -2.4}, "charges_of_unlike_sites_e": {"Mg1": 1.48, "Mg2": 1.47, "Mg3": 1.39, "Sn1": -1.61, "Sn2": -2.8}, "mean_basin_volumes_Å3": {"Sr": 22.5, "Mg": 8.4, "In": 40.5, "Sn": 53.0}}, "structure": {"cell": {"a": 4.742, "c": 12.371}, "sites": [["Sr", "2g", 0, 0.5, 0.2481], ["Mg", "1a", 0, 0, 0], ["Mg", "1b", 0.5, 0.5, 0], ["Mg", "2g", 0, 0.5, 0.6385], ["In", "1c", 0.5, 0.5, 0.5], ["Sn", "1d", 0, 0, 0.5], ["Sn", "2g", 0, 0.5, 0.862]], "relaxed_in": "r²SCAN", "starting_structure": "a calculated one from the Alexandria database"}, "ground_state": {"method": "r²SCAN", "program": "our DFT code", "energy_above_hull_meV_per_atom": 23, "magnetic_order": "none"}, "run_times": {"this_property": ["Our DFT code, r²SCAN single point with Bader charges (10 atoms, 324 k-points): 31 s on 4 vCPUs (AMD EPYC)."]}}